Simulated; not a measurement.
{"formula": "Zn2SnSiP4", "space_group": "I-4", "property": "refractive index and optical absorption", "method": {"name": "r²SCAN by independent particles, moved to HSE06's gap, without excitons, local fields, phonons or spin–orbit coupling", "program": "dft", "known_error": "In our tests on 54 crystals with direct gaps over 1.2 eV, it missed the refractive index measured below the gap by 3% on average, while Abbe numbers were about a quarter too high, and absorption near the edge was often only half the measured."}, "notes": ["The onsets share the error of HSE06's gap. In our tests on 150 semiconductors to which it gave 1 to 4 eV, HSE06 missed the measured gap by 0.3 eV on average, and was up to about 1 eV too narrow in ionic ones.", "Coordinates of k are in the reciprocal axes of the conventional cell.", "The remaining notes are on the crystal's structure and ground state.", "The gap in r²SCAN is typically 20 to 30% too narrow, by our tests."], "caution": "Some of these results are doubtful; see the notes after them.", "values": {"refractive_index_at_long_wavelengths": 3.08, "electronic_permittivity": 9.49, "refractive_index_at_589_nm": 3.47, "birefringence_at_long_wavelengths": 0.001, "birefringence_at_589_nm": 0.0, "abbe_number": null, "onset_of_direct_absorption_at_1_per_μm_eV": 2.42, "onset_above_band_gap_eV": 0.48, "onset_of_direct_absorption_at_10_per_μm_eV": 2.92, "direct_absorption_at_589_nm_per_μm": 0, "efficiency_of_an_ideal_solar_cell_0.5_μm_thick_by_direct_absorption_percent": 11.9}, "structure": {"cell": {"a": 5.512, "c": 10.902}, "sites": [["Zn", "2a", 0, 0, 0], ["Zn", "2c", 0, 0.5, 0.25], ["Sn", "2b", 0, 0, 0.5], ["Si", "2d", 0, 0.5, 0.75], ["P", "8g", 0.2284, 0.2482, 0.8667]], "relaxed_in": "r²SCAN", "starting_structure": "a calculated one from the Open Quantum Materials Database"}, "ground_state": {"method": "r²SCAN", "program": "dft", "energy_above_hull_meV_per_atom": 9, "magnetic_order": "none"}, "notes_on_the_results": {"notes": ["Every transition is moved up by 0.41 eV, which makes the least direct gap 2.17 eV, as in HSE06. The band gap in HSE06 is 1.94 eV, and without phonons nothing is absorbed between the two.", "The transition across r²SCAN's least direct gap, at a point near k = (0, 0, 0.07), is weak: its Kane energy 2|p|²/m is 0.70 eV, as a mean over polarisations (1.1 across c and 0.00 along c). That is summed over the 2 transitions within about 0.03 eV of the lowest. The first transition at that point whose mean Kane energy is 1 eV or more lies 0.27 eV higher.", "Some polarisation reaches 1 per μm at 2.39 eV, and at 2.48 eV all of them do, a spread of 0.09 eV. By axis, it is first reached at 2.39 eV across c and 2.48 eV along c.", "Up to 9 eV, the mean ε₂, smoothed, has a peak of 18 at 5.0 eV.", "The index rises by 0.4163 from 656 to 486 nm, for an Abbe number of 5.9, which doesn't count, since the crystal absorbs at or near those wavelengths.", "Sunlight (AM1.5G) offers 15.9 mA/cm² above the band gap of 1.94 eV, of which a film 500 nm thick on a mirror, with no reflection at its front, absorbs 8.0. With only the radiative loss of a perfect absorber with that gap, a film's efficiency would be 11.9%."]}, "run_times": {"this_property": ["HSE06 single point with band energies (8 atoms, 5×5×5 k-mesh, bands at 6 k-points): 55 s on 16 vCPUs (AMD EPYC).", "r²SCAN single point with independent-particle optics, 2 runs (8 atoms, 5×5×5 k-mesh): 10 s (1 k-point for the optics, 14 empty bands) and 50 s (33 empty bands) on 4 vCPUs.", "Together these used 19 vCPU-minutes."]}}